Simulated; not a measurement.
{"material": "amorphous Si₇₀K₃₀ oxide", "nominal_atomic_percent": {"K": 11.76, "O": 60.78, "Si": 27.45}, "how_its_cells_were_made": "The learned potential PET-MAD-S 1.6 cooled 6 melts of about 102 atoms (starting temperature 3500 to 4400 K) at 77 to 96 K/ps, with its pressure corrected to DFT's, to 45% of their starting temperature, and then to 300 K in a few ps. VASP, in r²SCAN+rVV10 without spin, then relaxed each glass's atoms and volume at 0 K. Springs kept the hot anions from pairing. So fast a quench leaves more disorder than a real glass has, and the composition may really crystallise or unmix.", "cell": "Number 3 of 6. One cell's values scatter about the glass's.", "atoms_in_the_cell": {"K": 12, "O": 62, "Si": 28}, "structure": {"method": "A learned potential's quench, last relaxed in r²SCAN+rVV10 by our DFT code.", "cubic_cell_side_angstrom": 11.84, "positions_angstrom": {"K": [[0.63, 6.62, 11.69], [9.95, 5.35, 7.69], [8.27, 1.57, 10.35], [3.63, 0.89, 9.3], [8.16, 7.67, 4.91], [2.32, 3.0, 1.24], [1.99, 3.84, 7.94], [9.69, 9.83, 0.0], [3.38, 9.7, 1.99], [3.89, 1.65, 4.5], [11.58, 10.99, 2.98], [6.83, 0.01, 1.88]], "O": [[5.43, 4.68, 1.62], [5.29, 9.63, 10.03], [9.72, 11.28, 8.82], [5.68, 5.7, 10.18], [3.12, 9.94, 8.51], [10.04, 7.32, 0.72], [4.82, 11.18, 3.5], [7.87, 9.5, 9.09], [5.96, 4.24, 6.63], [9.88, 9.19, 2.77], [0.17, 1.51, 0.35], [7.24, 3.22, 8.78], [11.78, 6.67, 9.17], [1.8, 2.41, 10.29], [8.42, 5.07, 0.59], [2.03, 10.62, 6.18], [8.78, 10.04, 6.63], [3.69, 7.59, 9.64], [7.65, 0.58, 6.51], [10.3, 8.72, 8.36], [5.49, 6.75, 6.29], [1.26, 11.63, 10.56], [5.49, 8.98, 4.98], [0.32, 0.7, 5.4], [5.43, 1.82, 7.31], [2.36, 3.53, 3.73], [5.81, 5.18, 4.21], [11.54, 7.03, 2.95], [11.35, 4.5, 3.32], [6.23, 11.46, 8.51], [10.94, 1.94, 2.59], [1.31, 5.86, 4.65], [1.0, 8.6, 7.6], [0.71, 9.92, 0.79], [5.81, 8.94, 7.57], [5.78, 7.14, 2.48], [3.46, 5.22, 10.84], [3.52, 5.87, 3.14], [9.58, 0.33, 0.86], [5.15, 3.17, 11.35], [7.37, 7.45, 0.4], [2.36, 1.35, 7.02], [8.81, 6.73, 2.65], [0.34, 11.56, 7.83], [10.36, 1.46, 7.21], [5.29, 11.36, 6.07], [9.69, 0.11, 4.98], [7.2, 2.78, 1.01], [4.7, 7.43, 0.19], [3.4, 8.37, 6.47], [4.78, 2.04, 1.89], [11.19, 1.39, 9.71], [2.83, 9.66, 11.09], [7.33, 10.74, 4.51], [3.58, 4.99, 5.63], [10.51, 6.16, 5.3], [10.32, 2.7, 4.98], [4.57, 3.67, 8.83], [9.78, 2.92, 0.44], [8.93, 3.59, 2.84], [5.93, 9.55, 1.25], [0.39, 9.16, 10.11]], "Si": [[5.98, 8.02, 1.09], [4.77, 4.31, 10.3], [1.37, 0.23, 6.62], [5.17, 5.27, 5.7], [10.53, 1.56, 1.03], [11.58, 5.91, 4.18], [0.72, 1.34, 10.67], [8.37, 11.27, 5.62], [9.21, 9.86, 8.21], [3.72, 9.21, 9.84], [10.9, 0.5, 8.41], [5.66, 10.58, 4.65], [1.22, 10.11, 11.17], [10.18, 7.72, 2.4], [4.4, 6.59, 10.71], [10.66, 1.27, 5.62], [5.58, 3.12, 1.11], [8.57, 3.61, 1.25], [10.41, 3.23, 3.44], [5.0, 8.27, 6.34], [2.33, 9.38, 7.18], [8.57, 6.6, 1.03], [6.15, 0.42, 7.09], [5.94, 3.27, 7.93], [6.31, 9.85, 8.8], [11.83, 8.2, 8.82], [2.62, 4.97, 4.24], [5.11, 5.71, 2.83]]}}, "density": {"method": "The volume that VASP's r²SCAN+rVV10 gave after the learned potential's quench.", "known_error": "It was 4% from the measured density (root mean square) in 45 oxide glasses and dense films.", "g_per_cm3": 2.25}, "thermal_conductivity": {"method": "Calculated by the harmonic theory of Allen and Feldman, in r²SCAN+rVV10 without spin, by our plane-wave PAW DFT code. That relaxed the cell's atoms again at its volume, to 0.003 eV/Å, and found its force constants by perturbation theory, at 500 eV and Γ. They were interpolated to 4×4×4 wavevectors, with the long-ranged forces of the Born charges. A mode's diffusivity sums its couplings to the others by the heat flux, and we gave that sum's delta function a Gaussian's standard deviation of 1.3 meV, which is four spacings of the lower half of the modes. The modes have Bose–Einstein statistics, and the structure is frozen at every temperature. Anharmonicity, the long free paths of sound waves, any electrons' heat and a film's interfaces are left out.", "known_error": "It usually reads low, and it failed its check on films. For about 55 bulk oxide glasses at room temperature, it gave a median 0.8 of the measured value, and 0.65 to 1.1 for eight in ten. About a quarter of those were measured as diffusivities, which we multiplied by our own heat capacities. For 19 oxide and nitride films the median was 0.8 too, but that range was 0.5 to 1.6, and it predicted the changes between one laboratory's films no better than assuming none. In–Zn and In–Ga–Zn oxides read 0.45 to 0.75, and no oxide of Hf or Zr could be checked. Other temperatures are nearly unchecked, and the cold values can be much lower still, as Si₃N₄'s was at 100 K.", "cautions": ["Some of these results are doubtful; see the notes after them."], "at_300_k_w_per_m_k": 0.613, "along_x_y_and_z_at_300_k_w_per_m_k": [0.683, 0.607, 0.549], "by_temperature_w_per_m_k": {"100 K": 0.352, "150 K": 0.452, "200 K": 0.521, "250 K": 0.573, "300 K": 0.613, "400 K": 0.67, "500 K": 0.708, "600 K": 0.733}, "notes_on_the_results": {"cautions": ["In this cell, some interpolated modes away from Γ are imaginary, and are left out."]}}, "dielectric_response": {"method": "Perturbation theory in r²SCAN+rVV10 by our DFT code, on a shifted 2×2×2 mesh, with the ions' part from the harmonic modes at Γ. One soft mode can dominate that part in a cell.", "known_error": "These weren't themselves checked against measurements. In 356 oxide cells both constants were a median 2% above those of a method in VASP, whose static constant erred by about 25% against measured oxides. That one was 1.6 to 1.8 times too high for five of nine films with much La or Zr, and only 0.4 to 0.6 of the four highest measured constants, those of Nb₂O₅, SrTa₂O₆, LaLuO₃ and a bismuth borate.", "electronic_dielectric_constant": 2.16, "static_dielectric_constant": 5.97, "mean_born_charges_e": {"K": 1.17, "O": -1.57, "Si": 2.98}}, "run_times": ["r²SCAN+rVV10 relaxation, perturbation theory with a field and Allen–Feldman sums in our DFT code (102 atoms): 516 s on 16 vCPUs (AMD EPYC)."]}